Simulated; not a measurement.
{"step": "SiI* → I* + Si*", "face": "PtSi(011)", "about": "Part of a network of reactions for the thermal atomic layer deposition of PtSi on itself. The slab was cut from the crystal at rev-vdW-DF2's lattice (a = 5.657, b = 3.626, c = 5.967 Å), and is 8.2 Å thick, with its lowest 50% of atoms held and Si outermost. In rev-vdW-DF2 it had the lowest surface energy of 37 endings of 9 low-index faces that aren't polar, each in its smallest cell, at chemical potentials midway between those of the film's equilibria with its two neighbouring solids. In rev-vdW-DF2's tests of this slab with Cl, CO and an adatom, a finer k-mesh than the energies' moved an energy of adsorption by up to 0.02 eV (1.4%), and more held layers by 0.11 eV (9.7%), where the percentages are of those energies' mean size.", "method": "Plane-wave PAW DFT in our DFT code. rev-vdW-DF2 made the structures and vibrations, from starts that learned potentials proposed, and r²SCAN+rVV10, optB88-vdW and RPBE are single points on those structures. optB88-vdW is close kin to rev-vdW-DF2, so their agreement shows little, and RPBE has no dispersion, so it binds large fragments too weakly. A star marks what is adsorbed. Each fragment is alone in its cell on a clean face, where a film that grows is crowded and rough. Energies are electronic, with no zero-point energy unless they say so. The slab is Pt48Si48, with its lowest 48 atoms held, in a cell of 1.58 nm² by 25 Å, with a dipole correction. Its k-mesh is 2×2 shifted for structures and 2×2 shifted for energies, which are extrapolated from a Gaussian smearing of 0.2 eV. Each energy had a search for lower electronic states. rev-vdW-DF2's also tested for a magnet, and the other methods have spin only where it found one. Wavenumbers are with the slab held still, so by the reduced mass the stretch of a bond to one of its atoms is too low, by up to about half where that atom is much the lighter. Reactants and products are each at their lowest found, and apart, from runs that aren't among those timed here. Atoms count as bonded within 1.22 times the sum of their covalent radii plus 0.1 Å, and hollows of different stacking aren't told apart.", "search": "The learned potential PET-MAD began 18 scans and 40 guesses with the bonds half made, and refined the lowest, which it also tried at 24 other places. Another learned potential climbed from 32 copies of the lowest tops. DFT tried 2 of the lowest paths, and a lower one may exist. Moves between sites and conformers are taken to be faster than the step. One calculator jumped between all these structures, which is the likely cause of any warning on its trajectory's energy.", "known_errors": ["Against 15 barriers of small molecules on Ru, Rh, Ir and NiAl, derived from measurements (three are those of functionals that match molecular beams, one of them RPBE), the mean absolute error was 0.41 eV (46% of the mean size) in rev-vdW-DF2, 0.50 (55%) in r²SCAN+rVV10, 0.35 (39%) in optB88-vdW and 0.16 (18%) in RPBE. On average rev-vdW-DF2 put the 7 from the gas 0.56 eV (77%) too low, the 5 splittings on the surface 0.29 eV (31%) too low and the 3 recombinations 0.28 eV (22%) too high. In rev-vdW-DF2, 29 differences between them of over 0.2 eV (0.87 on average) were 58% off, and 86% had the right sign. So rev-vdW-DF2 missed our pass mark (0.2 eV and 25%, with differences under 50% off and 85% right in sign). RPBE met it. Trends between faces are barely tested. No measured case had a halogen, a precursor or a large ligand, or was on Mo or a silicide.", "A random 162 steps were searched again on PET-MAD alone, about three times as hard and from another seed. In rev-vdW-DF2 its top was over 0.1 eV lower (about 14% of a typical barrier) in 24, and that much higher in 11. Only 10 of the lower ones were converged saddles that lead to the products, and those were at most 0.5 eV lower.", "As a test of the program alone, VASP made r²SCAN+rVV10 single points on the same structures for 1099 steps of smaller fragments without spin. Its barriers differed from our DFT code's by a mean 0.004 eV (0.6% of their mean size), and by at most 0.03."], "outcome": "The top is a saddle that was converged on DFT's forces, with a negative curvature along its mode. DFT relaxations from its two sides gave the structures before and after it. Those could stop at 0.05 eV/Å, so either may be a shelf and no true minimum.", "top_above_the_reactants_eV": {"rev-vdW-DF2": 0.06, "r²SCAN+rVV10": 0.09, "optB88-vdW": 0.07, "RPBE": 0.14, "range": "0.08 eV, of values near zero (0.03 eV without RPBE)"}, "reaction_energy_eV": {"rev-vdW-DF2": -0.24, "r²SCAN+rVV10": -0.46, "optB88-vdW": -0.21, "RPBE": -0.32, "range": "0.25 eV, 81% of their mean size (0.25 eV without RPBE)", "signs": "agree"}, "rates": {"about": "By transition-state theory, at kT/h over the highest in free energy of the top and the two sides, with no tunnelling, diffusion or count of equivalent paths. Where two fragments meet, a constant is per site, and is to be multiplied by both coverages. The adsorbate's atoms vibrate harmonically on a rigid slab, with imaginary modes and those under 50 cm⁻¹ raised to that, which understates the entropy of what is loosely bound.", "°C": [200, 300, 400], "forward": {"rev-vdW-DF2_zero_point_change_to_the_top_eV": -0.01, "rev-vdW-DF2_prefactor_over_the_top_at_300_°C_per_s": "2.0e+12", "log10_rate_constant_per_s": {"rev-vdW-DF2": [11.8, 11.9, 12.0], "r²SCAN+rVV10": [11.4, 11.6, 11.7], "optB88-vdW": [11.6, 11.8, 11.9], "RPBE": [10.9, 11.2, 11.4], "range": [0.9, 0.7, 0.6], "range_without_RPBE": [0.4, 0.3, 0.3]}}, "backward": {"rev-vdW-DF2_zero_point_change_to_the_top_eV": 0.0, "rev-vdW-DF2_prefactor_over_the_top_at_300_°C_per_s": "1.3e+12", "log10_rate_constant_per_s": {"rev-vdW-DF2": [8.9, 9.5, 9.9], "r²SCAN+rVV10": [6.2, 7.3, 8.0], "optB88-vdW": [9.1, 9.6, 10.0], "RPBE": [7.2, 8.1, 8.7], "range": [2.9, 2.3, 2.0], "range_without_RPBE": [2.9, 2.3, 2.0]}}}, "in_rev-vdW-DF2": {"apart": {"SiI*": "Si to 2 Pt and 1 Si", "I*": "I to 1 Si", "Si*": "Si to 1 Pt and 2 Si"}, "along_the_path": {"before": {"eV_against_the_top_on_the_structures_mesh": -0.06, "parting_Si1–I2_Å": 2.49, "bonded": "Si to 2 Pt and 1 Si"}, "top": {"eV_against_the_top_on_the_structures_mesh": 0.0, "parting_Si1–I2_Å": 2.63, "bonded": "Si to 2 Pt and 1 Si; I to 1 Si"}, "after": {"eV_against_the_top_on_the_structures_mesh": -0.25, "parting_Si1–I2_Å": 4.12, "bonded": "Si to 2 Pt and 1 Si; I to 1 Si"}}, "at_the_top": {"bonds_to_the_slab_Å": {"Si1–Si(s)": [2.42], "Si1–Pt(s)": [2.5, 2.51], "I2–Si(s)": [3.05]}, "own_bonds_Å": {"Si1–I2": 2.63}, "bader_charge_e": 0.3, "bader_charges_e": {"Si1": 0.64, "I2": -0.34}, "work_function_eV": {"clean": 5.07, "with_it": 4.98}, "d_band_centre_of_the_bonded_atoms_when_clean_eV": -3.4, "largest_move_of_a_slab_atom_Å": 0.27, "wavenumbers_cm-1": "24i 32 76 190 278 292", "structure_Å": "Si1 0.00 0.00 0.89; I2 0.07 2.08 2.50; Pt(s) -0.28 1.20 -1.29; Pt(s) 1.74 -0.84 -0.70; Si(s) -2.25 -0.04 -0.01; Si(s) -1.08 3.31 -0.04"}}, "run_times": ["a search for a fragment's poses with the learned potential PET-MAD (98 atoms): 137 s on 16 vCPUs (AMD EPYC).", "a search for a step's saddles with the learned potential PET-MAD (98 atoms): 444 s on 16 vCPUs (Intel Xeon).", "rev-vdW-DF2 search for a saddle and its ends in our DFT code, with the learned potential PET-MAD choosing the steps, 2 runs (98 atoms): 212 to 1,118 s each on 16 vCPUs (AMD EPYC, Intel Xeon).", "rev-vdW-DF2 relaxation of a slab in our DFT code (96 atoms): 43 s on 16 vCPUs (AMD EPYC).", "rev-vdW-DF2 single point on a slab in our DFT code, with a search for lower electronic states, 3 runs (96 to 98 atoms): 25 to 371 s each on 16 vCPUs (AMD EPYC, Intel Xeon).", "r²SCAN+rVV10 single point on a slab in our DFT code, with a search for lower electronic states, 2 runs (96 to 98 atoms): 137 to 388 s each on 16 vCPUs (AMD EPYC, Intel Xeon).", "optB88-vdW single point on a slab in our DFT code, with a search for lower electronic states, 2 runs (96 to 98 atoms): 42 to 66 s each on 16 vCPUs (AMD EPYC).", "RPBE single point on a slab in our DFT code, with a search for lower electronic states, 2 runs (96 to 98 atoms): 25 to 34 s each on 16 vCPUs (AMD EPYC).", "searches for saddles and their ends with a learned potential, and not DFT (98 atoms): 15 s on one shared H100.", "rev-vdW-DF2 force constants of an adsorbate by finite differences in our DFT code (98 atoms): 518 s on 16 vCPUs (Intel Xeon)."]}